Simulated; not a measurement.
{"formula": "Sr3Mg4", "space_group": "I4/mmm", "property": "plasma frequency and Fermi velocity", "method": {"name": "r²SCAN", "program": "The DFT code and BoltzTraP2 26.3.1", "known_error": "In our tests on 28 metals, its plasma frequencies missed the measured ones by 13% in the median and were mostly too high, most of all in the magnets Fe and FeSn, at 1.7 and 2.6 times the measured."}, "notes": ["BoltzTraP2 interpolated the bands from 572 irreducible k-points. The sums over the Fermi surface are at 300 K, without spin–orbit coupling. The plasma frequency is Drude's, unscreened. All electrons are taken to have one mean free path λ, which isn't calculated. Correlations that make electrons heavier are left out."], "values": {"plasma_frequency_eV": 4.32, "rms_fermi_velocity_1e5_m_per_s": 5.99, "resistivity_times_mean_free_path_1e-16_ohm_m2": 17.3, "lowest_plasma_frequency_eV": 4.01, "highest_plasma_frequency_eV": 4.47, "resistivity_times_mean_free_path_along_best_axis_1e-16_ohm_m2": 17.0, "resistivity_times_mean_free_path_along_worst_axis_1e-16_ohm_m2": 17.8}, "structure": {"cell": {"a": 3.927, "c": 31.933}, "sites": [["Sr", "2a", 0, 0, 0], ["Sr", "4e", 0, 0, 0.3041], ["Mg", "4e", 0, 0, 0.1211], ["Mg", "4e", 0, 0, 0.4249]], "relaxed_in": "r²SCAN", "starting_structure": "a calculated one from the Alexandria database"}, "ground_state": {"method": "r²SCAN", "program": "dft", "energy_above_hull_meV_per_atom": 90, "magnetic_order": "none"}, "notes_on_the_results": {"notes": ["The plasma frequency is 4.47 eV in the ab plane and 4.01 along c, with a root mean square of 4.32. On their own k-mesh, these sums have 0.70 states per eV and atom at the Fermi level.", "The resistivity times λ is 17.0 × 10⁻¹⁶ Ω m² in the ab plane and 17.8 along c, with a harmonic mean of 17.3."]}, "run_times": {"this_property": ["r²SCAN single point with band energies (7 atoms, 200 k-points, bands at 40 k-points): 8 s on 4 vCPUs (AMD EPYC).", "r²SCAN single point with band energies, 6 runs (7 atoms, 200 k-points): from 6 s (bands at 119 k-points) to 11 s (bands at 320 k-points) on 16 vCPUs, summing to 52 s.", "BoltzTraP2, band interpolation and Boltzmann transport, 4 runs (7 atoms, 6 bands): from 8 s (40 irreducible k-points) to 9 s (572 irreducible k-points) on 4 vCPUs (Intel Xeon), summing to 34 s.", "Together these used 17 vCPU-minutes."]}}